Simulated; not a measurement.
{"formula": "La2Ti2SiO9", "space_group": "C2/m", "property": "point defect", "of": {"defect": "interstitial H"}, "method": {"name": "HSE06 supercell at one k-point, with the atoms held where r²SCAN left them after a search in PBEsol, and corrected for its size", "program": "VASP 6.6.1, with our DFT code for the band gap and the permittivities, and pydefect 0.10.1 for the correction", "known_error": "Hydrogen's levels were 0.09 eV from measured ones on average in eight semiconductors, though in wide gaps it came out deep where a shallow state is also seen."}, "notes": ["Charges from +1 to −1 were calculated, in a supercell of 84 atoms whose images lie 9.6 Å apart. There, at one mean-value k-point, away from Γ, VASP relaxed eleven defect structures with PBEsol, and then, with r²SCAN, the best at each charge that the defect held. A relaxation stops, often at its first step in the second functional, once it is predicted to gain under 4 meV more in the first or 8 meV in the second, and that gain is counted. One that runs out of steps may have up to 50 meV left. The size correction (after Kumagai and Oba) uses a static permittivity of 26 to 40 by axis.", "Only its likeliest places were calculated, so a lower one may have been missed. Only the nearest neighbours are listed, so longer bonds may be left out.", "In such a compound of Ti, HSE06's gap may be too wide as well as too narrow, and the levels' depths err with it.", "The remaining notes are on the crystal's structure and ground state.", "In a wide-gap oxide of Ti, V, Nb, Ta, Mo or W, the gap in r²SCAN is typically 0 to 15% below the measured edge of absorption, by our tests."], "caution": "Some of these results are doubtful; see the notes after them.", "structure": {"cell": {"a": 17.025, "b": 5.744, "c": 7.66, "beta": 111.09}, "sites": [["La", "4i", 0.1057, 0, 0.6947], ["La", "4i", 0.2114, 0, 0.3042], ["Ti", "4g", 0, 0.2412, 0], ["Ti", "4i", 0.4187, 0, 0.5523], ["Si", "4i", 0.3382, 0, 0.0208], ["O", "4h", 0, 0.2783, 0.5], ["O", "4i", 0.0242, 0, 0.1779], ["O", "4i", 0.2451, 0, 0.8695], ["O", "4i", 0.3463, 0, 0.2368], ["O", "4i", 0.4726, 0, 0.814], ["O", "8j", 0.1169, 0.2576, 0.0126], ["O", "8j", 0.1605, 0.2604, 0.4819]], "relaxed_in": "r²SCAN", "starting_structure": "a measured one from the Crystallography Open Database"}, "values": {"host_band_gap_eV": 4.25, "stable_charges": null, "transition_levels": [{"charges": "+1/0", "above_valence_band_eV": null, "below_conduction_band_eV": null}]}, "ground_state": {"method": "r²SCAN", "program": "our DFT code", "energy_above_hull_meV_per_atom": 0, "magnetic_order": "none"}, "notes_on_the_results": {"notes": ["VASP then ran HSE06 on three of the defect's structures and on the perfect cell, with the atoms held. Those are the states that were stable in r²SCAN or might become so, and the hybrid hasn't tested any other charge. The valence-band top is the perfect cell's highest level, moved by r²SCAN's step from its k-point to the true top, and the gap of 4.3 eV is HSE06's by our DFT code.", "The study in r²SCAN has these doubts. An electron traps itself beside it by 0.66 eV, and in the perfect crystal by 0.62 eV, so the defect hardly binds it, and the energy and levels at a charge of 0 aren't counted. The hybrid ran only on its structures, so a level beside a charge of 0 isn't settled here either.", "As the Fermi level rises through the gap, the defect's charge seems to go from +1 to 0. (+1/0) isn't settled, and came out 3.73 eV above the valence-band top and 0.52 eV below the conduction-band bottom. No negative state was found to be stable in the gap (but no starting structure put a second electron into the first one's distortion).", "Counting from the valence-band top, the study from r²SCAN's energies, in the same gap, has (+1/0) at 3.59 eV. That study's energy at a charge of 0 isn't plain r²SCAN's, whose self-interaction tends to spread a carrier. The trapped electron's energy is taken from its orbital, as calculated in the same structure without that carrier. Not all of that study's levels are settled.", "At a charge of +1, it has 1 O at 0.97 Å. At a charge of 0, with one unpaired electron and 86% of the atoms' spin on two Ti, it has 1 O at 0.98 Å.", "With self-interaction taken out, the study in r²SCAN traps an electron 0.66 eV from the conduction-band bottom, at a charge of 0. Methods can differ by half an eV or more on such a carrier, even on one structure."]}, "run_times": {"this_property": ["Our DFT code, r²SCAN single point (28 atoms, 36 k-points): 7 s on 16 vCPUs (AMD EPYC).", "Our DFT code, HSE06 single point with band energies (28 atoms, 16 k-points, bands at 2 k-points): 2.2 min on 16 vCPUs (AMD EPYC).", "Our DFT code, r²SCAN single point with band energies (28 atoms, 60 k-points, bands at 4 k-points): 20 s on 4 vCPUs (AMD EPYC 9R45).", "Our DFT code, r²SCAN DFPT Γ-point phonons, permittivity and Born charges with their ground state (28 atoms, 36 k-points, further k-points of its own for the field's response): 93 s on 16 vCPUs (AMD EPYC).", "pydefect, finite-size charge corrections, 17 runs: 2 to 4 s each on 4 vCPUs, summing to 43 s.", "Its runs, timed or not, include those on the perfect crystal, and the semilocal search for the defect's structures."]}}